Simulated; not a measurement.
{"formula": "Nd4PmTm3Se8", "space_group": "R-3m", "property": "band gap", "method": {"name": "HSE06, without phonons or spin–orbit coupling", "program": "our DFT code", "known_error": "In our tests HSE06 closed several narrow gaps, of up to 0.3 eV, and an optical one of 0.75 eV. A zero can also be false where the real crystal has a lower symmetry."}, "notes": ["The calculation keeps the crystal's symmetry, so it could miss a gap that needs orbitals or charges to order, or atoms to pair.", "The remaining notes are on the crystal's structure and ground state.", "Nd, Pm and Tm are calculated as trivalent, with their 4f electrons held in the core, so those moments and levels are left out. Their PAW files are pslibrary's, regenerated with an added f projector that was set by agreement with VASP.", "Tm is really divalent in salts such as its diiodide, but is held trivalent here. This crystal's salt-forming anions can't take three electrons from each Tm, so it may really hold Tm²⁺, with another gap, volume and energy, or lie above a mixture that does."], "values": {"band_gap_eV": 0.0}, "structure": {"cell": {"a": 8.164, "c": 20.502}, "sites": [["Nd", "3a", 0, 0, 0], ["Nd", "9e", 0.5, 0, 0], ["Pm", "3b", 0, 0, 0.5], ["Tm", "9d", 0.5, 0, 0.5], ["Se", "6c", 0, 0, 0.2429], ["Se", "18h", 0.1625, 0.8375, 0.0886]], "relaxed_in": "r²SCAN+rVV10", "starting_structure": "a calculated one from the Alexandria database"}, "ground_state": {"method": "r²SCAN+rVV10", "program": "our DFT code", "energy_above_hull_meV_per_atom": 7, "band_gap_eV": 0.0, "magnetic_order_without_4f_moments": "none"}, "run_times": {"this_property": ["Our DFT code, HSE06 single point with band energies (16 atoms, 50 k-points, bands at 7 k-points): 15 min on 16 vCPUs (Intel Xeon)."]}}